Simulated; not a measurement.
{"formula": "NiFeSi2O6", "space_group": "C2/c", "property": "band gap", "method": {"name": "HSE06, without phonons or spin–orbit coupling", "program": "dft", "known_error": "In our tests on 44 magnetic insulators of 3d metals, HSE06 missed the measured gap, mostly an edge of absorption, by 0.7 eV on average, and was usually too wide."}, "notes": ["Whether the gap is direct is judged in the zone of the magnetic cell, which is twice as large as the crystal's primitive cell and folds its bands.", "Excitations within a partly filled d shell can absorb light far below this gap.", "The remaining notes are on the crystal's structure and ground state.", "r²SCAN+U can choose the wrong magnetic order, or give one to a crystal that really has none."], "caution": "The crystal's structure or ground state is in some doubt; see the notes after the results.", "structure": {"cell": {"a": 9.546, "b": 8.905, "c": 5.065, "beta": 104.75}, "sites": [["Ni", "4e", 0, 0.0937, 0.25], ["Fe", "4e", 0, 0.7315, 0.25], ["Si", "8f", 0.2021, 0.4115, 0.276], ["O", "8f", 0.1221, 0.0872, 0.6425], ["O", "8f", 0.1227, 0.2627, 0.1349], ["O", "8f", 0.1478, 0.4497, 0.5539]], "relaxed_in": "r²SCAN+U (U = 2.4 eV on Ni and 2.5 eV on Fe)", "starting_structure": "a calculated one from the Open Quantum Materials Database"}, "values": {"band_gap_eV": 3.86, "gap_type": "indirect, but nearly direct", "least_direct_gap_eV": 3.88, "sizes_of_the_largest_moments_within_atomic_spheres_μB": {"Fe": 3.4, "Ni": 1.73}}, "ground_state": {"method": "r²SCAN+U", "program": "dft", "energy_above_hull_meV_per_atom": 4, "band_gap_eV": 3.19, "magnetic_order": "antiferromagnetic"}, "notes_on_the_results": {"notes": ["The remaining notes are on the crystal's structure and ground state.", "The lowest calculated mixture of competing phases rests on the fitted energy of Ni, with which that metal's compounds are usually off by 0.1 eV for each of its atoms, and seldom by over 0.3. Alloys and other metal-rich compounds of Ni are left out in r²SCAN+U, and one of them might lower the mixture."]}, "run_times": {"this_property": ["HSE06 single point with band energies (40 atoms, 16 k-points, bands at 4 k-points, spin-polarised): 74 s on 16 vCPUs (AMD EPYC)."]}}